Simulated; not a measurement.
{"formula": "YSc2As", "space_group": "Cmcm", "property": "Bader charges", "method": {"name": "r²SCAN, with Bader's analysis of the density", "program": "our DFT code", "known_error": "In our tests on over 100 crystals, our DFT code's and VASP's mean charges of an element differed by 0.01 e in the median, and by about 0.3 e at most, in perchlorates, where our DFT code's match a calculation with all the electrons."}, "notes": ["A Bader charge is not an oxidation state: in a salt it's usually smaller, and in an alloy it also counts how the atoms share the space.", "Our own script averages the atoms' charges, and gives any maximum of the density on a bond between two like atoms of a non-metal or metalloid to those atoms.", "Electrons between the atoms, as in an electride, count as an atom's unless the density has a maximum there.", "The remaining notes are on the crystal's structure and ground state.", "r²SCAN can give a metal moments that are too large, or that the real one lacks, and can choose the wrong order."], "structure": {"cell": {"a": 3.903, "b": 11.247, "c": 8.53}, "sites": [["Y", "4c", 0, 0.0592, 0.25], ["Sc", "8f", 0, 0.3577, 0.0533], ["As", "4c", 0, 0.7608, 0.25]], "relaxed_in": "r²SCAN", "starting_structure": "a calculated one from the Alexandria database"}, "values": {"mean_charges_e": {"Y": 1.09, "Sc": 0.63, "As": -2.35}, "mean_basin_volumes_Å3": {"Y": 21.2, "Sc": 19.8, "As": 32.8}}, "ground_state": {"method": "r²SCAN", "program": "our DFT code", "energy_above_hull_meV_per_atom": 53, "magnetic_order": "antiferromagnetic"}, "run_times": {"this_property": ["Our DFT code, r²SCAN single point with Bader charges, 2 runs (16 atoms, 216 k-points, spin-polarised): 45 to 97 s each on 16 vCPUs (AMD EPYC)."]}}